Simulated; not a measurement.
{"material": "Pm-3m LaPd₃(100) on I4/mcm CoSn₂(101)", "family": "joints between two conductors", "design": {"substrate": "CoSn2", "film": "LaPd3", "fit": 1}, "method": "One abrupt interface between two stoichiometric slabs in vacuum, at 0 K, with the film strained to the substrate. Indices are on the axes of each space group's standard setting. Each crystal was relaxed beforehand in r²SCAN+rVV10 in VASP. The learned potential PET-MAD ranked its faces and endings, and with D3 chose the arrangement, and but for magnetic metals and some other magnets set the film's thinning and inner displacements and each slab's far face, which DFT holds as they are. r²SCAN+rVV10 in our DFT code (PAW, 480 eV, dipole correction) relaxed up to 6 Å on each side of the interface, and the same atoms of each slab alone, for up to three pairs of endings. The values are those of the pair with the highest work of separation less the cost of its two cuts, which is the potential's less what the bare slabs gain in DFT.", "check_against_measurements": {"summary": "The works were compared with published values for 30 pairs. The 6 pairs of solid elements, whose values rest on estimated surface energies, were 0.27 J/m² off (root mean square), but the 24 of a metal on a carbide, nitride or boride, mostly measured as liquid drops and then raised by 28% (the median by which the solid metals' calculated surface energies exceed their liquids' measured surface tensions), were 1.3 J/m² too high on average, and their differences hardly beat predicting none (1.15 against 1.26 J/m²). The work functions of 41 faces, nearly all of elements, were 0.31 eV off, and 0.11 eV too low on average. Works between other compounds, and the distance, are unchecked. About a fifth of the library was added after this comparison: most of its magnets, ordered alloys and semimetals, every crystal of over 24 atoms, and those with Pr, Nd or a noble gas.", "properties": {"work of separation": {"bar": "missed, with an error in a change of 1.18 J/m², against a bar of 0.45 and 1.44 for predicting no change", "least_change_taken_as_resolved": "1.45 J/m²"}, "contact potential": {"bar": "missed, with an error in a change of 0.41 eV, against a bar of 0.30 and 0.82 for predicting no change", "least_change_taken_as_resolved": "0.45 eV"}}}, "warnings": ["Nothing tests how far the two crystals would react in time, or whether this interface could be grown. Other faces, endings or oxygen contents can give very different values."], "caution": "Some of these results are doubtful; see the notes after them.", "substrate": {"formula": "CoSn2", "space_group": "I4/mcm", "lattice_lengths_A": [6.29, 6.29, 5.416], "face": "(101)", "cells_in_the_ending": 1, "outer_planes_before_relaxing": "Sn, Co at 0.3 Å, Sn at 0.7 Å, Sn at 2.1 Å", "on_the_relaxed_bare_face": "each element's outermost atom lies at a depth of 0.0 Å for Sn and 0.5 Å for Co", "bare_work_function_eV": 4.43}, "film": {"formula": "LaPd3", "space_group": "Pm-3m", "lattice_lengths_A": [4.184, 4.184, 4.184], "face": "(100)", "cells_in_the_ending": 1, "outer_planes_before_relaxing": "Pd₂, LaPd at 2.1 Å", "on_the_relaxed_bare_face": "each element's outermost atom lies at a depth of 0.0 Å for Pd and 1.9 Å for La", "note": "The lattice lengths are the unstrained crystal's, and the bare levels the strained film's.", "bare_work_function_eV": 4.74}, "fit": "6 cells of LaPd₃(100) on 4 of CoSn₂(101), with [010] along [10-1], in 104.4 Å² and 144 atoms; the film is strained by +0.2% and −0.8% in the plane and +0.4% along its normal", "values": {"work_of_separation_J_per_m2": 2.87, "shortest_distance_across_A": 2.58, "contact_potential_eV": 0.31}, "standard_errors": {}, "definitions": {"work_of_separation_J_per_m2": "The energy to part the interface into two relaxed slabs, with the film still strained.", "shortest_distance_across_A": "The shortest distance between an atom of the substrate and one of the film.", "contact_potential_eV": "The film's work function less the substrate's, on the bare faces that join."}, "search": ["the learned potential PET-MAD, with D3's dispersion, relaxed 32 placings of 2 pairs of endings, and has a work of separation of 2.98 J/m² for this one", "CoSn₂ ends, before relaxing and in one cell of its face, in Sn, Co at 0.3 Å, Sn at 0.7 Å, Sn at 2.1 Å", "LaPd₃ ends, before relaxing and in one cell of its face, in Pd₂, LaPd at 2.1 Å"], "other_endings": ["in the same DFT with LaPd₃ ending in LaPd, Pd₂ at 2.1 Å, which ranks 0.88 J/m² behind: contact potential −1.38 eV and work of separation 2.00 J/m², with a bare work function of 3.04 eV for LaPd₃ and Pd–Sn nearest across (its joined cell's furthest atom, of Sn, moved 0.51 Å)"], "bonding": "shortest distance across 2.58 Å (Pd–Sn, the film's atom first); contacts within 1.17 times their covalent radii and 0.7 Å of both atoms' shortest: Pd–Sn 28.7 per nm² at 2.58–3.22 Å, Pd–Co 10.5 per nm² at 2.61–3.05 Å", "structure": {"cell_A": [[6.615, 5.013, 0.0], [-7.598, 10.026, 0.0], [0.0, 0.0, 38.4]], "symbols": "Sn Co Sn Sn Co Sn Sn Co Sn Sn Co Sn Sn Co Sn Sn Co Sn Sn Co Sn Sn Co Sn Sn Co Sn Sn Co Sn Sn Co Sn Sn Co Sn Sn Co Sn Sn Co Sn Sn Co Sn Sn Co Sn Sn Co Sn Sn Co Sn Sn Co Sn Sn Co Sn Sn Co Sn Sn Co Sn Sn Co Sn Sn Co Sn La Pd Pd Pd La Pd Pd Pd La Pd Pd Pd La Pd Pd Pd La Pd Pd Pd La Pd Pd Pd La Pd Pd Pd La Pd Pd Pd La Pd Pd Pd La Pd Pd Pd La Pd Pd Pd La Pd Pd Pd La Pd Pd Pd La Pd Pd Pd La Pd Pd Pd La Pd Pd Pd La Pd Pd Pd La Pd Pd Pd", "substrate_atoms": 72, "positions_from_the_learned_potential_A": [[-0.02, 5.58, 7.55], [-2.61, 5.84, 8.11], [-1.5, 8.3, 8.04], [1.18, 7.56, 9.53], [2.51, 9.81, 10.01], [-1.47, 5.44, 10.31], [-1.48, 8.08, 11.61], [1.12, 8.74, 12.01], [1.07, 6.08, 12.31], [-1.62, 5.32, 13.7], [-0.25, 7.68, 14.02], [2.35, 8.35, 14.39], [0.92, 6.01, 15.76], [-1.63, 6.63, 15.96], [-0.23, 8.98, 16.52], [2.29, 8.28, 18.09], [-3.06, 5.54, 17.82], [-0.71, 6.16, 18.44], [1.39, 10.6, 7.55], [-1.21, 10.85, 8.11], [-0.1, 13.31, 8.04], [-4.03, 7.56, 9.53], [-2.7, 9.81, 10.01], [-0.06, 10.45, 10.31], [-0.07, 13.09, 11.61], [-4.09, 8.74, 12.01], [-4.14, 6.08, 12.31], [-0.21, 10.33, 13.66], [-5.47, 7.67, 13.98], [-2.87, 8.32, 14.34], [-4.43, 5.95, 15.78], [-0.35, 11.65, 15.9], [-5.63, 8.95, 16.36], [-3.05, 8.15, 17.58], [-1.83, 10.38, 17.87], [-4.08, 6.46, 19.99], [-3.82, 10.6, 7.55], [-6.41, 10.85, 8.11], [2.3, 3.28, 8.04], [-2.62, 12.57, 9.53], [6.31, 4.8, 10.01], [-5.27, 10.45, 10.31], [2.32, 3.07, 11.61], [4.92, 3.73, 12.01], [-2.73, 11.09, 12.31], [-5.41, 10.37, 13.65], [3.51, 2.68, 13.99], [-1.5, 13.4, 14.37], [-2.85, 10.98, 15.6], [2.13, 1.62, 15.96], [3.32, 3.92, 16.4], [-0.7, 12.56, 18.32], [0.77, 0.6, 18.01], [-4.21, 11.28, 18.23], [5.18, 5.58, 7.55], [2.59, 5.84, 8.11], [3.7, 8.3, 8.04], [-0.23, 2.55, 9.53], [1.1, 4.8, 10.01], [3.74, 5.44, 10.31], [3.73, 8.08, 11.61], [-0.29, 3.73, 12.01], [-0.34, 1.07, 12.31], [3.59, 5.36, 13.67], [-1.67, 2.64, 14.02], [0.9, 3.35, 14.37], [-0.48, 0.95, 15.76], [3.54, 6.59, 16.03], [-1.73, 3.84, 16.45], [0.79, 3.19, 18.05], [2.08, 5.58, 17.98], [4.72, 5.71, 18.43], [-1.23, 6.41, 30.85], [1.69, 5.99, 30.46], [0.03, 4.74, 28.63], [0.42, 7.66, 28.64], [-1.24, 6.41, 26.5], [1.68, 5.99, 26.51], [0.01, 4.76, 24.44], [0.39, 7.69, 24.4], [-1.24, 6.35, 22.14], [1.67, 6.05, 22.55], [0.79, 4.89, 20.18], [0.44, 7.78, 20.16], [1.3, 3.07, 30.85], [-3.37, 12.68, 30.46], [-5.03, 11.43, 28.63], [2.95, 4.32, 28.64], [1.29, 3.07, 26.5], [-3.38, 12.68, 26.51], [-5.02, 11.42, 24.45], [2.95, 4.34, 24.46], [1.3, 3.12, 22.37], [-3.42, 12.68, 22.48], [-5.57, 11.33, 20.41], [3.36, 3.78, 19.79], [-3.76, 9.76, 30.85], [-0.84, 9.34, 30.46], [-2.5, 8.09, 28.63], [-2.11, 11.01, 28.64], [-3.77, 9.75, 26.5], [-0.85, 9.34, 26.51], [-2.44, 8.12, 24.41], [-2.1, 11.0, 24.35], [-3.8, 9.75, 22.18], [-0.81, 9.32, 22.37], [-2.19, 8.73, 20.01], [-2.48, 11.62, 20.17], [2.08, 8.92, 30.85], [-1.62, 3.49, 30.46], [3.34, 7.25, 28.63], [-2.89, 5.16, 28.64], [2.07, 8.92, 26.5], [-1.62, 3.49, 26.51], [3.34, 7.25, 24.44], [-2.86, 5.14, 24.43], [2.12, 8.93, 22.24], [-1.61, 3.42, 22.5], [3.04, 6.79, 20.22], [-2.27, 4.35, 20.0], [4.61, 5.58, 30.85], [-6.68, 10.17, 30.46], [-1.72, 13.93, 28.63], [-0.35, 1.82, 28.64], [4.6, 5.58, 26.5], [-6.69, 10.17, 26.51], [-1.75, 13.89, 24.43], [-0.38, 1.81, 24.47], [4.59, 5.49, 22.24], [-6.73, 10.16, 22.6], [-1.21, 14.41, 20.12], [-0.59, 2.23, 20.18], [-0.46, 12.26, 30.85], [-4.15, 6.83, 30.46], [0.81, 10.59, 28.63], [-5.42, 8.5, 28.64], [-0.46, 12.26, 26.5], [-4.16, 6.83, 26.51], [0.77, 10.57, 24.41], [-5.43, 8.51, 24.45], [-0.4, 12.29, 22.14], [-4.12, 6.84, 22.65], [0.06, 10.43, 19.86], [-5.12, 8.82, 19.28]], "relaxed_positions_A": [[-0.02, 5.58, 7.55], [-2.61, 5.84, 8.11], [-1.5, 8.3, 8.04], [1.18, 7.56, 9.53], [2.51, 9.81, 10.01], [-1.47, 5.44, 10.31], [-1.48, 8.08, 11.61], [1.12, 8.74, 12.01], [1.07, 6.08, 12.31], [-1.61, 5.32, 13.73], [-0.25, 7.68, 14.05], [2.36, 8.35, 14.4], [0.92, 6.03, 15.8], [-1.62, 6.62, 16.0], [-0.22, 8.98, 16.53], [2.32, 8.28, 18.09], [-3.08, 5.56, 17.85], [-0.72, 6.13, 18.48], [1.39, 10.6, 7.55], [-1.21, 10.85, 8.11], [-0.1, 13.31, 8.04], [-4.03, 7.56, 9.53], [-2.7, 9.81, 10.01], [-0.06, 10.45, 10.31], [-0.07, 13.09, 11.61], [-4.09, 8.74, 12.01], [-4.14, 6.08, 12.31], [-0.2, 10.33, 13.69], [-5.49, 7.67, 14.01], [-2.86, 8.31, 14.36], [-4.43, 5.98, 15.8], [-0.33, 11.66, 15.96], [-5.63, 8.96, 16.4], [-3.06, 8.16, 17.61], [-1.79, 10.37, 17.9], [-4.09, 6.44, 20.05], [-3.82, 10.6, 7.55], [-6.41, 10.85, 8.11], [2.3, 3.28, 8.04], [-2.62, 12.57, 9.53], [6.31, 4.8, 10.01], [-5.27, 10.45, 10.31], [2.32, 3.07, 11.61], [4.92, 3.73, 12.01], [-2.73, 11.09, 12.31], [-5.4, 10.36, 13.68], [3.51, 2.69, 14.0], [-1.47, 13.4, 14.39], [-2.83, 11.0, 15.65], [2.16, 1.61, 16.0], [3.29, 3.94, 16.42], [-0.64, 12.53, 18.39], [0.79, 0.63, 18.04], [-4.18, 11.3, 18.28], [5.18, 5.58, 7.55], [2.59, 5.84, 8.11], [3.7, 8.3, 8.04], [-0.23, 2.55, 9.53], [1.1, 4.8, 10.01], [3.74, 5.44, 10.31], [3.73, 8.08, 11.61], [-0.29, 3.73, 12.01], [-0.34, 1.07, 12.31], [3.6, 5.36, 13.7], [-1.67, 2.64, 14.05], [0.91, 3.34, 14.39], [-0.48, 0.95, 15.8], [3.56, 6.59, 16.1], [-1.71, 3.85, 16.48], [0.8, 3.19, 18.11], [2.09, 5.6, 18.05], [4.72, 5.71, 18.49], [-1.23, 6.42, 30.9], [1.69, 6.0, 30.51], [0.03, 4.75, 28.68], [0.42, 7.67, 28.69], [-1.24, 6.42, 26.55], [1.68, 6.0, 26.57], [0.0, 4.76, 24.49], [0.39, 7.69, 24.46], [-1.25, 6.35, 22.2], [1.67, 6.04, 22.6], [0.8, 4.91, 20.22], [0.43, 7.75, 20.2], [1.3, 3.08, 30.9], [-3.38, 12.68, 30.51], [-5.03, 11.43, 28.68], [2.95, 4.33, 28.69], [1.29, 3.07, 26.55], [-3.38, 12.68, 26.57], [-5.02, 11.42, 24.51], [2.96, 4.33, 24.51], [1.31, 3.12, 22.43], [-3.41, 12.67, 22.52], [-5.6, 11.33, 20.43], [3.38, 3.72, 19.79], [-3.77, 9.76, 30.9], [-0.84, 9.34, 30.51], [-2.5, 8.09, 28.68], [-2.12, 11.01, 28.69], [-3.77, 9.76, 26.55], [-0.85, 9.34, 26.57], [-2.46, 8.12, 24.45], [-2.1, 11.0, 24.42], [-3.81, 9.75, 22.25], [-0.84, 9.32, 22.41], [-2.18, 8.69, 20.05], [-2.44, 11.59, 20.23], [2.07, 8.92, 30.9], [-1.62, 3.49, 30.51], [3.34, 7.25, 28.68], [-2.89, 5.16, 28.69], [2.07, 8.92, 26.55], [-1.63, 3.49, 26.57], [3.34, 7.25, 24.49], [-2.87, 5.14, 24.48], [2.12, 8.92, 22.3], [-1.62, 3.43, 22.54], [3.02, 6.79, 20.26], [-2.31, 4.34, 20.03], [4.61, 5.58, 30.9], [-6.68, 10.18, 30.51], [-1.73, 13.94, 28.68], [-0.36, 1.82, 28.69], [4.6, 5.58, 26.55], [-6.69, 10.18, 26.57], [-1.75, 13.89, 24.48], [-0.39, 1.81, 24.51], [4.59, 5.48, 22.28], [-6.73, 10.18, 22.63], [-1.14, 14.43, 20.13], [-0.59, 2.23, 20.24], [-0.46, 12.27, 30.9], [-4.15, 6.83, 30.51], [0.81, 10.6, 28.68], [-5.42, 8.5, 28.69], [-0.47, 12.26, 26.55], [-4.16, 6.83, 26.57], [0.77, 10.57, 24.46], [-5.43, 8.51, 24.49], [-0.4, 12.29, 22.2], [-4.13, 6.84, 22.69], [0.06, 10.37, 19.92], [-5.07, 8.83, 19.39]], "largest_force_eV_per_A": 0.015}, "notes_on_the_results": {"warnings": ["The joined cell has rearranged, moving an atom of Sn in CoSn₂ by 2.3 Å, and another search could end elsewhere.", "The crystals have begun to react or mix, and the values include that. These atoms have lost at least half of their shortest bonds to their own crystal, and are bonded to the other: 1 Sn of CoSn₂ (from Co to Pd).", "Alone, the slab of LaPd₃ has rearranged, moving an atom of Pd by 1.5 Å, much as in the joined cell. Its bare levels are that slab's, and the work is measured against it."]}, "run_times": ["structure search with the learned potential PET-MAD and D3 (144 atoms): 451 s on 16 vCPUs (AMD EPYC).", "r²SCAN+rVV10 relaxation of a slab in our DFT code, 5 runs (72 to 144 atoms): 54 to 634 s each on 16 vCPUs (AMD EPYC).", "r²SCAN+rVV10 single point of a slab in our DFT code, 2 runs (144 atoms): 326 to 931 s each on 60 vCPUs (Intel Xeon).", "r²SCAN+rVV10 single point of a slab in our DFT code, 3 runs (72 atoms): 47 to 157 s each on 16 vCPUs (AMD EPYC, Intel Xeon)."]}